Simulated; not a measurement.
{"formula": "CsCoPdF6", "space_group": "Imma", "property": "band gap", "method": {"name": "HSE06, without phonons or spin–orbit coupling", "program": "dft", "known_error": "In our tests on 44 magnetic insulators of 3d metals, HSE06 missed the measured gap, mostly an edge of absorption, by 0.7 eV on average, and was usually too wide."}, "notes": ["Coordinates of k are in the reciprocal axes of the conventional cell.", "The remaining notes are on the crystal's structure and ground state.", "r²SCAN+U can choose the wrong magnetic order, or give one to a crystal that really has none."], "structure": {"cell": {"a": 7.303, "b": 7.87, "c": 10.303}, "sites": [["Cs", "4e", 0, 0.25, 0.6168], ["Co", "4c", 0.25, 0.25, 0.25], ["Pd", "4a", 0, 0, 0], ["F", "4e", 0, 0.25, 0.3193], ["F", "4e", 0, 0.25, 0.9177], ["F", "16j", 0.1977, 0.0577, 0.1227]], "relaxed_in": "r²SCAN+U (U = 2.3 eV on Co)", "starting_structure": "a calculated one from the Alexandria database"}, "values": {"band_gap_eV": 1.94, "gap_type": "direct", "valence_top_at": "zone-boundary point k = (0, 0, 1)", "conduction_bottom_at": "zone-boundary point k = (0, 0, 1)", "least_direct_gap_eV": 1.94, "sizes_of_the_largest_moments_within_atomic_spheres_μB": {"Co": 2.62, "Pd": 0.61}}, "ground_state": {"method": "r²SCAN+U", "program": "dft", "energy_above_hull_meV_per_atom": 18, "band_gap_eV": 0.85, "magnetic_order": "antiferromagnetic"}, "run_times": {"this_property": ["HSE06 single point with band energies (18 atoms, 3×3×3 k-mesh, bands at 6 k-points, spin-polarised): 71 s on 16 vCPUs (Intel Xeon)."]}}